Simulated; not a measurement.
{"formula": "CaMgCu2Ga2", "space_group": "P-3m1", "property": "plasma frequency and Fermi velocity", "method": {"name": "r²SCAN", "program": "The DFT code and BoltzTraP2 26.3.1", "known_error": "In our tests on 28 metals, its plasma frequencies missed the measured ones by 13% in the median and were mostly too high, most of all in the magnets Fe and FeSn, at 1.7 and 2.6 times the measured."}, "notes": ["BoltzTraP2 interpolated the bands from 231 irreducible k-points. The sums over the Fermi surface are at 300 K, without spin–orbit coupling. The plasma frequency is Drude's, unscreened. All electrons are taken to have one mean free path λ, which isn't calculated. Correlations that make electrons heavier are left out."], "values": {"plasma_frequency_eV": 5.83, "rms_fermi_velocity_1e5_m_per_s": 8.2, "resistivity_times_mean_free_path_1e-16_ohm_m2": 12.7, "lowest_plasma_frequency_eV": 2.95, "highest_plasma_frequency_eV": 6.83, "resistivity_times_mean_free_path_along_best_axis_1e-16_ohm_m2": 9.59, "resistivity_times_mean_free_path_along_worst_axis_1e-16_ohm_m2": 34.9}, "structure": {"cell": {"a": 4.247, "c": 6.979}, "sites": [["Ca", "1a", 0, 0, 0], ["Mg", "1b", 0, 0, 0.5], ["Cu", "2d", "1/3", "2/3", 0.3208], ["Ga", "2d", "1/3", "2/3", 0.7058]], "relaxed_in": "r²SCAN", "starting_structure": "a calculated one from the Alexandria database"}, "ground_state": {"method": "r²SCAN", "program": "dft", "energy_above_hull_meV_per_atom": 35, "magnetic_order": "none"}, "notes_on_the_results": {"notes": ["The plasma frequency is 6.83 eV in the ab plane and 2.95 along c, with a root mean square of 5.83. On their own k-mesh, these sums have 0.35 states per eV and atom at the Fermi level.", "The resistivity times λ is 9.59 × 10⁻¹⁶ Ω m² in the ab plane and 34.9 along c, with a harmonic mean of 12.7."]}, "run_times": {"this_property": ["r²SCAN single point with band energies, 2 runs (6 atoms, 450 k-points): 29 s (bands at 94 k-points) and 38 s (bands at 231 k-points) on 4 vCPUs (Intel Xeon).", "r²SCAN single point with band energies (6 atoms, 450 k-points, bands at 320 k-points): 16 s on 16 vCPUs (Intel Xeon).", "BoltzTraP2, band interpolation and Boltzmann transport, 2 runs (6 atoms, 5 bands): 9 s (231 irreducible k-points) and 11 s (94 irreducible k-points) on 4 vCPUs (Intel Xeon).", "Together these used 10 vCPU-minutes."]}}